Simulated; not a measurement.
{"formula": "SrCO3", "space_group": "Pnma", "property": "a first look at the mean thermal expansion and, from orthorhombic up, each axis's", "method": {"name": "quasi-harmonic phonons in a learned potential, starting from the crystal as relaxed in r²SCAN", "program": "the learned potential PET-OMat", "settings": {"potential": "PET-OMat"}, "run_in": "PET-OMat", "by_quantity": ["bulk modulus: PET-OMat, Reuss's bound at 300 K, on a structure that the potential relaxed and DFT didn't", "Grüneisen parameter: PET-OMat, quasi-harmonic to first order, on a structure that the potential relaxed and DFT didn't, at 300 K", "heat capacity: PET-OMat, quasi-harmonic to first order, at constant pressure, on a structure that the potential relaxed and DFT didn't, at 300 K", "linear thermal expansion: PET-OMat, quasi-harmonic to first order, on a structure that the potential relaxed and DFT didn't, at 300 K; a mean over directions"], "in_general": "The potential, not DFT, relaxes the crystal, whose phonons are calculated with it pulled and pushed. Grüneisen's relation gives the expansion, at the volume of 0 K. A potential's phonons can change erratically with strain. Which axis expands most is often wrong. The potential gives the forces and stresses. Our own scripts relax the crystal and take its compliance and force constants by finite differences, phonopy interpolates those, and the scripts sum over the modes.", "caveats": ["The phonons are on a dense mesh, with the crystal pulled and pushed a little. The axes are those of its cell in Pnma, with a = 6.15, b = 5.16 and c = 8.52 Å. The values along them are very unsure: the length of our pulls alone can part two equivalent directions by 10 × 10⁻⁶/K, as it did when hcp Zr was treated as orthorhombic. It leaves out electrons, spins, defects, melting and other changes of phase, and any anharmonicity beyond the modes' shift with strain.", "This first-order formula was chosen here over the full quasi-harmonic one because it matched measured expansions better, and this crystal may have been among those compared."]}, "structure": {"cell": {"a": 5.992, "b": 5.115, "c": 8.43}, "sites": [["Sr", "4c", 0.2434, 0.25, 0.0837], ["C", "4c", 0.0868, 0.25, 0.7415], ["O", "4c", 0.0962, 0.25, 0.5892], ["O", "8d", 0.0874, 0.0321, 0.8183]], "relaxed_in": "r²SCAN", "starting_structure": "a measured one from the Crystallography Open Database"}, "values": {"mean_linear_thermal_expansion_at_300_K_by_a_learned_potential_in_10⁻⁶/K": 22.8, "mean_linear_thermal_expansion_from_300_to_1000_K_by_a_learned_potential_in_10⁻⁶/K": null, "mean_Grüneisen_parameter_at_300_K_by_a_learned_potential": 1.74, "thermal_pressure_coefficient_at_300_K_by_a_learned_potential_in_MPa/K": 3.54, "Reuss_bulk_modulus_at_300_K_by_a_learned_potential_in_GPa": "49.3 (and 53.7 at 0 K without vibrations)", "heat_capacity_at_constant_pressure_at_300_K_by_a_learned_potential_in_J/(K·mol_of_atoms)": 17.3, "thermal_expansion_along_a_at_300_K_by_a_learned_potential_in_10⁻⁶/K": 41.0, "thermal_expansion_along_b_at_300_K_by_a_learned_potential_in_10⁻⁶/K": 11.1, "thermal_expansion_along_c_at_300_K_by_a_learned_potential_in_10⁻⁶/K": 16.2}, "notes_on_the_results": {"notes": ["Thermal expansion, quasi-harmonic to first order, in the learned potential PET-OMat, which learned PBE. The potential itself relaxed the crystal, to 13.51 Å³ per atom, and every value here is for that structure, which DFT didn't relax. The phonons are on a dense mesh, with the crystal pulled and pushed a little. The axes are those of its cell in Pnma, with a = 6.15, b = 5.16 and c = 8.52 Å. The values along them are very unsure: the length of our pulls alone can part two equivalent directions by 10 × 10⁻⁶/K, as it did when hcp Zr was treated as orthorhombic. It leaves out electrons, spins, defects, melting and other changes of phase, and any anharmonicity beyond the modes' shift with strain.", "At 300 K the mean linear coefficient is 22.8 × 10⁻⁶/K: 41.0 along a, 11.1 along b and 16.2 along c. The mean coefficient is 15.7 at 100 K, 21.3 at 200 K and 23.5 at 400 K. By 500 K its length along an axis has changed by over 1.7%, beyond which this first-order theory isn't trusted. At face value, and if the crystal stays solid, it gives an average of 24.1 from 300 to 1000 K, which isn't counted as a result. The modes and the stiffness are kept as at 0 K, so a real crystal's coefficient usually rises further when hot.", "At 300 K the coefficient is the mean Grüneisen parameter, 1.74, times the heat capacity, 2.03 J/(K cm³), over three times the bulk modulus, 51.8 GPa by Reuss's bound, all at the volume that zero-point motion gives at 0 K. The first two multiply to the thermal pressure coefficient, by which the pressure rises at fixed volume: 3.54 MPa/K.", "The lowest third of the modes, at 117 cm⁻¹ on average and with 50% of their kinetic energy on Sr, have a Grüneisen parameter of 2.03, and add 12.9 × 10⁻⁶/K to the mean coefficient. For the middle third (294 cm⁻¹, 82% on O) those are 1.81 and 9.8, and for the highest (1078 cm⁻¹, 54% on O) 0.14 and 0.2.", "If the cell were held, the thermal pressure would grow by 3.71 along a, 3.33 along b and 3.37 along c, in MPa/K. The compliances that turn that into strain, at the volume of 0 K, are S₁₁ = 18.0, S₂₂ = 9.65, S₃₃ = 14.9, S₁₂ = −2.01, S₁₃ = −5.59 and S₂₃ = −4.00 per TPa.", "Zero-point motion changes the static crystal's volume by +1.07%, and warming to 300 K by a further +1.45%. That takes the bulk modulus from the static crystal's 53.7 GPa to 49.3. The heat capacity at 300 K is 16.7 J/(K·mol of atoms) at constant volume, and 17.3 at constant pressure."]}, "run_times": {"this_calculation": ["The learned potential PET-OMat, relaxation (20 atoms): 16 s on 4 vCPUs (Intel Xeon).", "The learned potential PET-OMat, relaxation, and quasi-harmonic phonons in supercells (20-atom unit cell): 4.2 min on 4 vCPUs (Intel Xeon).", "Together these used 18 vCPU-minutes."]}}